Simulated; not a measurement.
{"formula": "Mg2Pd3Hg", "space_group": "Cmmm", "property": "optical response and colour of a metal", "method": {"name": "r²SCAN", "program": "dft", "known_error": "In our tests on 21 metals, its reflectance near 633 nm missed the measured one by 4 percentage points in the median, but by 19 to 28 in copper, TiN and AuAl₂, and in an earlier test by 38 in VN."}, "notes": ["The spectrum is that of independent particles, without local fields or spin–orbit coupling. The free electrons' damping isn't calculated, but taken as 0.1 eV. The transitions between bands are smeared by 0.1 eV, and their lifetimes, which would smooth peaks and dips, are left out.", "A reflectance is a flat surface's at normal incidence, and the colour is that of its mirror reflection in daylight. They and ε are means over polarisations. The film is free-standing and has that mean ε, and the sunlight is AM1.5G. The sphere is far smaller than the wavelength, and a value for a range is a mean over photon energy.", "The lowest plasmon is taken as the first energy at which ε₁ rises through zero with an ε₂ under 2, or under 5 if that zero is sharp."], "values": {"unscreened_plasma_energy_of_free_electrons_eV": 6.02, "least_unscreened_plasma_energy_over_polarisations_eV": 5.24, "polarisation_of_plasmon_and_onset": "along c", "lowest_plasmon_eV": null, "interband_onset_eV": null, "reflectance_percent": {"450 nm": 51, "550 nm": 57, "633 nm": 66, "650 nm": 68}, "permittivity_at_633_nm": {"ε1": -8.7, "ε2": 10}, "interband_ε2": {"0.5 eV": 83, "0.75 eV": 43, "1 eV": 26, "1.25 eV": 19, "1.5 eV": 16, "2 eV": 9.8, "3 eV": 7.3, "5 eV": 4.8}, "plasmonic_quality_−ε1/ε2_at_633_nm": 0.84, "colour_CIELAB": {"L*": 81, "a*": 3, "b*": 7, "C*": 8}, "sunlight_absorbed_by_an_opaque_piece_percent": 31, "daylight_through_a_10_nm_film_percent": 38, "width_of_hyperbolic_range_eV": 0.0, "absorption_of_a_small_sphere_in_water_um2_per_um3": {"400 to 700 nm": 28, "700 to 1350 nm": 4.0}, "mean_interband_ε2_from_800_to_2500_nm": 33}, "structure": {"cell": {"a": 4.224, "b": 12.734, "c": 3.628}, "sites": [["Mg", "4i", 0, 0.335, 0], ["Pd", "2c", 0.5, 0, 0.5], ["Pd", "4j", 0, 0.1718, 0.5], ["Hg", "2a", 0, 0, 0]], "relaxed_in": "r²SCAN", "starting_structure": "a calculated one from the Alexandria database"}, "ground_state": {"method": "r²SCAN", "program": "dft", "energy_above_hull_meV_per_atom": 6, "magnetic_order": "none"}, "notes_on_the_results": {"notes": ["The free electrons' plasma energy is 6.02 eV (5.2 along a, 5.4 along b and 7.2 along c). The plasmon is given for light polarised along c, where the crystal conducts best. That polarisation's ε₁ first rises through zero at 7.84 eV, but with an ε₂ of 2.3 that is too damped to count as a plasmon. With such a loss a zero counts only if its width is under a fifth of its energy, and this one's width is 5.07 eV. That polarisation has no plasmon up to 24 eV.", "For light polarised along c, the ε₂ of the transitions between bands is already over 1 at 0.3 eV, the lowest energy that is looked at, so no onset is given.", "At 633 nm, by axis, ε is −8.1 + 12i along a, −7.3 + 12i along b and −11 + 7.0i along c. Depending on the polarisation, it reflects 63% along a, 61% along b and 74% along c, a contrast of 13 points.", "The absorption of a small sphere of it in water has no strong, clear peak between 0.5 and 5 eV, but rises to 96 μm² per μm³ by 5 eV. The sphere's plasmon needs ε₁ near −3.5 and a small ε₂.", "From 7.07 eV to 7.83 eV, ε₁ is negative for one polarisation and positive for another. But to count as hyperbolic it has to be larger in size than ε₂ in both, and no such range is 0.05 eV wide. Within that stretch it comes nearest at 7.43 eV, where ε is 0.15 + 2.9i along a, 0.23 + 2.7i along b and −0.21 + 2.5i along c."]}, "run_times": {"this_property": ["r²SCAN single point with independent-particle optics (6 atoms, 576 k-points, 288-point k-mesh for the optics, 95 bands, k·p interpolation between the k-points): 74 s on 4 vCPUs (Intel Xeon)."]}}